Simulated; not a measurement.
{"formula": "NiPdCu2", "space_group": "P4/mmm", "property": "electric field gradients and quadrupole couplings", "method": {"name": "r²SCAN", "program": "our DFT code", "known_error": "In our tests on 74 crystals, none a known magnet or with a U, 83 quadrupole couplings lay typically 10% from the measured ones, but small ones can be far off, and in four salts with nearly degenerate d orbitals Fe's Mössbauer splittings were mostly 1.6 to 3 times too large."}, "notes": ["The gradients are for atoms at rest. Vzz is the tensor's principal value of largest size. A coupling is the size of eQVzz/h, for the isotope's tabulated quadrupole moment Q (Stone, IAEA, INDC(NDS)-0833, 2021).", "The gradient at Pd is what is left of large parts that cancel. In our repeats of gradients over 0.3 × 10²¹ V/m² that passed our other checks, our DFT code's and VASP's sizes differed by over a quarter at 3 of 36 sites of Pd and 12 of 55 of Pt.", "The gradient at Ni is less sure than the known error says. In our repeats of gradients over 0.3 × 10²¹ V/m² that passed our other checks, our DFT code's and VASP's sizes differed by over a quarter at 17 of 48 sites of Ni and 12 of 44 of Ir, against 4% of all others.", "The gradients are those of the magnetic state, whose order, uneven filling of the orbitals or slight distortion can give a site a gradient or an asymmetry that the structure's symmetry forbids. Where it makes a site's atoms differ, the largest is given. An NQR line leaves out the hyperfine field of that order, which would split it.", "The remaining notes are on the crystal's structure and ground state.", "r²SCAN can give a metal moments that are too large, or that the real one lacks, and can choose the wrong order."], "caution": "Some of these results are doubtful; see the notes after them.", "structure": {"cell": {"a": 2.893, "c": 5.785}, "sites": [["Ni", "1a", 0, 0, 0], ["Pd", "1b", 0, 0, 0.5], ["Cu", "2h", 0.5, 0.5, 0.227]], "relaxed_in": "r²SCAN", "starting_structure": "a calculated one from the Alexandria database"}, "values": {"sites": {"Ni": {"Vzz_1e21_V_per_m2": -7.22, "asymmetry": 0.0, "isotope": "61Ni", "quadrupole_coupling_size_MHz": 28.3, "highest_NQR_line_MHz": 14.1}, "Pd": {"Vzz_1e21_V_per_m2": 0.5, "asymmetry": 0.0, "isotope": "105Pd", "quadrupole_coupling_size_MHz": 8.02, "highest_NQR_line_MHz": 2.41}, "Cu": {"Vzz_1e21_V_per_m2": -0.44, "asymmetry": 0.0, "Vzz_axis": "along c (towards a neighbouring Cu)", "isotope": "63Cu", "quadrupole_coupling_size_MHz": 2.33, "highest_NQR_line_MHz": 1.16}}}, "ground_state": {"method": "r²SCAN", "program": "our DFT code", "energy_above_hull_meV_per_atom": 86, "magnetic_order": "antiferromagnetic"}, "notes_on_the_results": {"notes": ["By Löwdin's projections, Cu's d orbitals hold 9.75 electrons, and dxy + dx²−y² − (dxz + dyz)/2 − dz² is 0.00, with z along the axis of Vzz. These counts move charge from anions to cations, so they compare only between sites with like neighbours, and to about 0.03 electron. A positive imbalance makes Vzz more positive, but uneven p orbitals, which aren't counted, often outweigh it.", "At Ni and Pd, a coarser mesh of k-points may change the gradient by up to a quarter, or by 0.04 × 10²¹ V/m² where it is small."]}, "run_times": {"this_property": ["Our DFT code, r²SCAN single point with electric field gradients, 2 runs (8 atoms, spin-polarised): 37 s (1,936 k-points) and 62 s (3,920 k-points) on 16 vCPUs (AMD EPYC).", "Our DFT code, r²SCAN single point (8 atoms, 2,048 k-points, spin-polarised): 58 s on 16 vCPUs (AMD EPYC).", "Together these used 42 vCPU-minutes."]}}